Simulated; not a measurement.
{"formula": "BaAg2Hg2O4", "space_group": "P4/nbm", "property": "spin–orbit splittings at the band edges", "method": {"name": "r²SCAN with spin–orbit coupling", "program": "dft", "known_error": "In our tests on 11 semiconductors with no atom heavier than tellurium, r²SCAN's split-off energies were typically 5% under the measured ones (in Carrier and Wei, arXiv:cond-mat/0403409), while its gaps are usually too narrow, and its spin splittings have had only one test against measurement (Sakano et al., arXiv:1205.3005)."}, "notes": ["The bands, and so the gap, were made self-consistent with spin–orbit coupling, with no atom moved.", "The crystal has an inversion, which with time reversal keeps every level twofold, so no band's spins are split.", "The remaining notes are on the crystal's structure and ground state.", "r²SCAN puts Cu's and Ag's filled d levels too high, so such a compound's gap is typically 0.8 to 1.5 eV too narrow, and can close."], "structure": {"origin_choice": 2, "cell": {"a": 6.821, "c": 7.091}, "sites": [["Ag", "4e", 0, 0, 0], ["Ba", "2b", 0.25, 0.25, 0.5], ["Hg", "4h", 0.75, 0.25, 0.2795], ["O", "8m", 0.0419, 0.9581, 0.2887]], "relaxed_in": "r²SCAN", "starting_structure": "a measured one from the Crystallography Open Database"}, "values": {"r²SCAN_gap_without_the_coupling_eV": 1.47, "r²SCAN_gap_with_the_coupling_eV": 1.39, "valence_top_at": "Z", "conduction_bottom_at": "Γ", "valence_spin_splitting_meV": 0, "valence_spin_splitting_coefficient_α_eV_Å": 0, "conduction_spin_splitting_meV": 0, "conduction_spin_splitting_coefficient_α_eV_Å": 0}, "ground_state": {"method": "r²SCAN", "program": "dft", "energy_above_hull_meV_per_atom": 0, "magnetic_order": "none"}, "notes_on_the_results": {"notes": ["Without the coupling, neither edge is a threefold level that lies clear of the other bands, so no split-off energy is given."]}, "run_times": {"this_property": ["r²SCAN+SOC single point with band energies (18 atoms, 36 k-points, with a search for the band edges over many further k-points): 21 s on 16 vCPUs (AMD EPYC)."]}}